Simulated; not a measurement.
{"formula": "Ag5Zn4Ga", "space_group": "P4/mmm", "property": "Bader charges", "method": {"name": "r²SCAN, with Bader's analysis of the density", "program": "our DFT code", "known_error": "In our tests on over 100 crystals, our DFT code's and VASP's mean charges of an element differed by 0.01 e in the median, and by about 0.3 e at most, in perchlorates, where our DFT code's match a calculation with all the electrons."}, "notes": ["A Bader charge is not an oxidation state: in a salt it's usually smaller, and in an alloy it also counts how the atoms share the space.", "Our own script averages the atoms' charges, and gives any maximum of the density on a bond between two like atoms of a non-metal or metalloid to those atoms.", "Electrons between the atoms, as in an electride, count as an atom's unless the density has a maximum there."], "values": {"mean_charges_e": {"Ag": -0.29, "Zn": 0.31, "Ga": 0.19}, "mean_basin_volumes_Å3": {"Ag": 17.9, "Zn": 13.1, "Ga": 15.8}}, "structure": {"cell": {"a": 3.147, "c": 15.932}, "sites": [["Ag", "1a", 0, 0, 0], ["Ag", "2g", 0, 0, 0.1967], ["Ag", "2g", 0, 0, 0.3927], ["Zn", "2h", 0.5, 0.5, 0.0979], ["Zn", "2h", 0.5, 0.5, 0.2935], ["Ga", "1d", 0.5, 0.5, 0.5]], "relaxed_in": "r²SCAN", "starting_structure": "a calculated one from the Alexandria database"}, "ground_state": {"method": "r²SCAN", "program": "our DFT code", "energy_above_hull_meV_per_atom": 38, "magnetic_order": "none"}, "run_times": {"this_property": ["Our DFT code, r²SCAN single point with Bader charges (10 atoms, 576 k-points): 28 s on 4 vCPUs (AMD EPYC)."]}}